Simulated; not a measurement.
{"formula": "MgGa2TeO6", "space_group": "C2/c", "property": "band gap under pressure", "method": {"name": "r²SCAN, from cells of slightly less and more volume with the shape and atoms relaxed, at 0 K", "program": "dft", "known_error": "In our tests of r²SCAN on nine mostly stiff crystals without moments, the gap's dE/d ln V was on average 1.0 eV from the measured one and its dE/dP 7 meV per GPa, though a soft crystal's error per GPa can be many times that."}, "notes": ["The slopes leave out spin–orbit coupling, which can change them.", "The remaining notes are on the crystal's structure and ground state.", "The gap in r²SCAN is typically 20 to 30% too narrow, by our tests."], "structure": {"cell": {"a": 10.369, "b": 8.609, "c": 5.509, "beta": 103.03}, "sites": [["Mg", "4e", 0, 0.0926, 0.25], ["Ga", "8f", 0.2126, 0.4009, 0.2628], ["Te", "4e", 0, 0.7174, 0.25], ["O", "8f", 0.0994, 0.1075, 0.6406], ["O", "8f", 0.1173, 0.2358, 0.1021], ["O", "8f", 0.1658, 0.4303, 0.559]], "relaxed_in": "r²SCAN", "starting_structure": "a calculated one from the Alexandria database"}, "values": {"gap_slope_with_pressure_meV_per_GPa": 17.2, "gap_slope_with_log_volume_eV": -1.77, "least_direct_gap_slope_with_log_volume_eV": -1.3, "hydrostatic_bulk_modulus_GPa": 103}, "ground_state": {"method": "r²SCAN", "program": "dft", "energy_above_hull_meV_per_atom": 57, "band_gap_eV": 3.45, "band_gap_with_spin_orbit_eV": 3.41, "magnetic_order": "none"}, "notes_on_the_results": {"notes": ["With 2% less and more volume (steps of 0.02 in ln V), and the shape and atoms relaxed, the pressure changes by +2.16 and −1.97 GPa, which is a bulk modulus of 103 GPa. Each 1% of volume changes a by 0.11%, b by 0.59% and c by 0.36%, and the angles too.", "The r²SCAN gap changes by +39 meV when squeezed and by −32 meV when stretched, so dE/d ln V is −1.77 eV and dE/dP is 17.2 meV per GPa.", "The least direct gap changes by +30 meV when squeezed and by −22 meV when stretched, so its dE/d ln V is −1.30 eV and its dE/dP is 12.7 meV per GPa."]}, "run_times": {"this_property": ["r²SCAN relaxation in a fixed cell, 7 runs (20 atoms, 180 k-points): from 15 s (2 steps) to 30 s (6 steps) on 16 vCPUs (AMD EPYC), summing to 2.8 min.", "r²SCAN single point with band energies, 3 runs (20 atoms, bands at 60 k-points): from 8 s (48 k-points) to 11 s (45 k-points) on 16 vCPUs (AMD EPYC), summing to 27 s.", "Together these used 51 vCPU-minutes."]}}